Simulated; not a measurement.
{"material": "amorphous La₀.₇Ca₀.₃O₁.₃₅ on 4H-SiC", "family": "amorphous insulators on GaN and silicon carbide", "design": {"channel": "4H-SiC", "host": "La", "guest": "Ca", "share": 0.3, "nitrogen": 0}, "what": "one cell of amorphous La₀.₇Ca₀.₃O₁.₃₅", "formula": "Ca12La28O54", "method": "Quenched from the melt with the learned potential PET-MAD, which also gave the vibrations, and relaxed with its cell in r²SCAN (our DFT code). The gap with vibrations is from one snapshot, so its difference from the gap at rest is noisy. A gap is at Γ. It passes over one filled level for every 20 anions, and up to as many empty ones that are spread over fewer than ten atoms. The optical permittivity is from r²SCAN in VASP.", "check_against_measurements": {"summary": "Barriers for holes were compared with 18 photoemission values from three groups, mostly of simple oxides on GaN. A change of insulator within one group's values was 0.63 eV off, against 1.03 eV for predicting no change, but among the metal oxides alone it was hardly better than predicting no change. Barriers for electrons failed the same check (1.6 eV off, no better than no change), and oxynitrides, the interface's own dipole and the other properties are unchecked.", "properties": {"barrier for holes": {"bar": "missed, with an error in a change of 0.63 eV, where 0.5 was allowed and predicting no change gives 1.03", "least_change_taken_as_resolved": "0.65 eV"}}, "failed": {"barrier for electrons": "an error in a change of 1.63 eV, against a bar of 0.50 and 1.60 for predicting no change"}}, "known_limit": "Against 12 measured cases on GaN and SiC, ten of this method's conduction edges were within about 0.8 eV, as often high as low. MgO's was about 3 eV too low, and that of an oxide of Al and Ti 1.5 eV too high. So a change in the barrier for electrons between insulators was no better than predicting none.", "caveats": ["By our own rule, a cell is partly crystallised if its cations' strongest Bragg peak is over half a perfect crystal's. Glassy ones have 0.15 to 0.4 of it, and some lie between.", "The hybrid's gaps of these glasses can miss those of real films by about 2 eV either way. Silica's is 9.9 eV against a measured 8.9 (Afanas'ev and Stesmans, 2000), and MgO's barriers on GaN are 2.3 eV for holes and 0.1 for electrons, against a measured 1.2 and 2.8 (Supardan and colleagues, 2019)."], "quench_ps": 14.1, "partly_crystallised": false, "density_g_cm3": 5.026, "optical_permittivity_zz": 3.802, "gap_ev": {"r2scan": 3.071, "hse06": 4.018, "dielectric_dependent_pbe0": 4.854, "dielectric_dependent_pbe0_with_vibrations": 4.702}, "cations": {"Ca": {"anions_around": 5.083, "median_bond_angstrom": 2.335}, "La": {"anions_around": 5.786, "median_bond_angstrom": 2.426}}, "largest_force_left_ev_angstrom": 0.045, "structure_from_learned_potential": {"lattice_angstrom": [[12.029, 0.0, 0.0], [0.0, 12.029, 0.0], [0.0, 0.0, 12.029]], "sites_fractional": [["Ca", 0.5447, 0.5376, 0.9337], ["O", 0.9165, 0.3, 0.4074], ["La", 0.8478, 0.4574, 0.5158], ["Ca", 0.6202, 0.4945, 0.2103], ["O", 0.4609, 0.3362, 0.5515], ["Ca", 0.7111, 0.9896, 0.2585], ["Ca", 0.8316, 0.2151, 0.2548], ["O", 0.8372, 0.9051, 0.1226], ["O", 0.6828, 0.2875, 0.6167], ["La", 0.8637, 0.4868, 0.0535], ["O", 0.5216, 0.6534, 0.2418], ["O", 0.0317, 0.6185, 0.7237], ["O", 0.9124, 0.3607, 0.9137], ["La", 0.0182, 0.9678, 0.1693], ["O", 0.0252, 0.8257, 0.3293], ["La", 0.7724, 0.3176, 0.7931], ["O", 0.6915, 0.1365, 0.3882], ["Ca", 0.8472, 0.6619, 0.7422], ["O", 0.4303, 0.1003, 0.478], ["O", 0.4491, 0.1703, 0.2431], ["O", 0.0203, 0.565, 0.1672], ["La", 0.5199, 0.1196, 0.0595], ["O", 0.8304, 0.6633, 0.4666], ["La", 0.1458, 0.5818, 0.57], ["La", 0.2808, 0.2914, 0.5721], ["La", 0.0607, 0.4071, 0.295], ["O", 0.7622, 0.5013, 0.6934], ["La", 0.3594, 0.019, 0.309], ["O", 0.4665, 0.395, 0.2684], ["O", 0.1989, 0.9769, 0.4252], ["O", 0.9336, 0.3249, 0.6687], ["La", 0.7492, 0.7593, 0.0283], ["O", 0.4007, 0.8551, 0.4283], ["O", 0.1555, 0.9799, 0.7668], ["La", 0.5395, 0.9002, 0.8326], ["O", 0.7061, 0.1332, 0.1326], ["O", 0.3659, 0.5248, 0.9855], ["O", 0.6719, 0.4695, 0.4201], ["La", 0.3192, 0.3719, 0.8766], ["La", 0.5778, 0.4729, 0.6203], ["O", 0.5571, 0.6591, 0.5646], ["La", 0.8976, 0.879, 0.4811], ["Ca", 0.2716, 0.0902, 0.8858], ["O", 0.1426, 0.2402, 0.8453], ["O", 0.2222, 0.4406, 0.6867], ["Ca", 0.0753, 0.8097, 0.7335], ["O", 0.6155, 0.1487, 0.8909], ["O", 0.6755, 0.4606, 0.0378], ["La", 0.5365, 0.193, 0.7197], ["O", 0.3509, 0.1622, 0.727], ["O", 0.7132, 0.8732, 0.4163], ["O", 0.9017, 0.8271, 0.6688], ["La", 0.0295, 0.1367, 0.7276], ["O", 0.2755, 0.7449, 0.1919], ["O", 0.1551, 0.1476, 0.5786], ["O", 0.2029, 0.2981, 0.3878], ["O", 0.6275, 0.0166, 0.6731], ["La", 0.5575, 0.9564, 0.511], ["O", 0.1424, 0.4398, 0.9614], ["La", 0.4535, 0.7878, 0.1208], ["O", 0.9878, 0.0847, 0.0271], ["O", 0.8576, 0.6457, 0.9302], ["O", 0.8488, 0.1345, 0.8016], ["O", 0.7685, 0.6301, 0.1978], ["La", 0.1966, 0.5856, 0.0694], ["La", 0.8, 0.0659, 0.9804], ["O", 0.9188, 0.0448, 0.5712], ["Ca", 0.3906, 0.7318, 0.5741], ["La", 0.2145, 0.7877, 0.3765], ["O", 0.0191, 0.537, 0.43], ["Ca", 0.7994, 0.9739, 0.7219], ["O", 0.193, 0.109, 0.2277], ["Ca", 0.3743, 0.5519, 0.3033], ["Ca", 0.8112, 0.1859, 0.5239], ["La", 0.2744, 0.9882, 0.6097], ["O", 0.4203, 0.9748, 0.9594], ["La", 0.547, 0.2629, 0.3943], ["O", 0.9258, 0.0561, 0.3028], ["O", 0.1918, 0.7787, 0.5907], ["O", 0.233, 0.4703, 0.2105], ["O", 0.3515, 0.2306, 0.0083], ["O", 0.5264, 0.9452, 0.1951], ["La", 0.926, 0.6664, 0.2952], ["O", 0.4348, 0.8855, 0.6706], ["O", 0.5597, 0.7358, 0.9598], ["O", 0.9464, 0.3305, 0.1594], ["La", 0.3102, 0.2906, 0.1963], ["La", 0.0847, 0.1344, 0.4009], ["Ca", 0.0455, 0.2613, 0.0111], ["O", 0.5138, 0.4006, 0.7965], ["La", 0.0468, 0.4321, 0.7929], ["O", 0.7327, 0.9014, 0.8861], ["O", 0.2922, 0.618, 0.4538], ["La", 0.6494, 0.6811, 0.4011]]}, "structure_after_r2scan": {"lattice_angstrom": [[12.044, -0.146, -0.511], [-0.146, 12.066, 0.361], [-0.511, 0.361, 11.933]], "sites_fractional": [["Ca", 0.5327, 0.5405, 0.964], ["O", 0.9156, 0.297, 0.4031], ["La", 0.8636, 0.4434, 0.5124], ["Ca", 0.635, 0.5396, 0.2304], ["O", 0.4292, 0.4182, 0.5006], ["Ca", 0.7664, 0.9335, 0.2333], ["Ca", 0.8169, 0.2088, 0.2441], ["O", 0.8564, 0.8872, 0.0864], ["O", 0.6377, 0.2776, 0.6091], ["La", 0.8904, 0.4682, 0.0316], ["O", 0.5194, 0.6676, 0.2987], ["O", 0.0437, 0.601, 0.7293], ["O", 0.9049, 0.3295, 0.906], ["La", 0.0288, 0.9786, 0.1548], ["O", 0.0279, 0.8169, 0.3143], ["La", 0.7658, 0.3033, 0.7744], ["O", 0.6871, 0.1701, 0.3778], ["Ca", 0.8561, 0.6424, 0.7291], ["O", 0.4144, 0.1573, 0.4991], ["O", 0.4569, 0.1754, 0.2508], ["O", 0.0193, 0.5588, 0.166], ["La", 0.5286, 0.0996, 0.0781], ["O", 0.8708, 0.6652, 0.4842], ["La", 0.1554, 0.5983, 0.5796], ["La", 0.2834, 0.2882, 0.5657], ["La", 0.0713, 0.393, 0.2933], ["O", 0.7678, 0.4825, 0.6816], ["La", 0.2954, 0.1007, 0.3277], ["O", 0.4906, 0.4218, 0.2501], ["O", 0.162, 0.9906, 0.422], ["O", 0.9185, 0.3016, 0.6654], ["La", 0.755, 0.7291, 0.0172], ["O", 0.3928, 0.9093, 0.3941], ["O", 0.1529, 0.967, 0.7903], ["La", 0.5106, 0.8831, 0.8712], ["O", 0.7228, 0.1106, 0.1079], ["O", 0.3592, 0.4796, 0.0053], ["O", 0.6896, 0.4798, 0.4181], ["La", 0.3444, 0.3558, 0.8471], ["La", 0.5711, 0.4898, 0.6286], ["O", 0.5843, 0.6819, 0.5913], ["La", 0.9421, 0.8631, 0.4979], ["Ca", 0.2742, 0.088, 0.9078], ["O", 0.1452, 0.235, 0.86], ["O", 0.22, 0.4335, 0.685], ["Ca", 0.0702, 0.7923, 0.7663], ["O", 0.5814, 0.0673, 0.8836], ["O", 0.7024, 0.5203, 0.0608], ["La", 0.5238, 0.1226, 0.6835], ["O", 0.358, 0.1916, 0.7403], ["O", 0.7455, 0.884, 0.4208], ["O", 0.9057, 0.8192, 0.6849], ["La", 0.0142, 0.1137, 0.756], ["O", 0.2657, 0.7404, 0.1894], ["O", 0.1427, 0.1479, 0.6071], ["O", 0.1935, 0.2539, 0.386], ["O", 0.6353, 0.0191, 0.5827], ["La", 0.5755, 0.0098, 0.3954], ["O", 0.1026, 0.4412, 0.9833], ["La", 0.4524, 0.7997, 0.1603], ["O", 0.9816, 0.0707, 0.9757], ["O", 0.8722, 0.6368, 0.9179], ["O", 0.8062, 0.1064, 0.7605], ["O", 0.7571, 0.699, 0.2339], ["La", 0.1935, 0.5803, 0.0792], ["La", 0.7874, 0.035, 0.9524], ["O", 0.9247, 0.04, 0.5704], ["Ca", 0.4398, 0.7894, 0.5577], ["La", 0.2233, 0.8073, 0.3617], ["O", 0.0418, 0.5187, 0.4331], ["Ca", 0.7628, 0.9286, 0.6944], ["O", 0.171, 0.1219, 0.1611], ["Ca", 0.3842, 0.5473, 0.3531], ["Ca", 0.7791, 0.1578, 0.5519], ["La", 0.2385, 0.9798, 0.6231], ["O", 0.4057, 0.9535, 0.0068], ["La", 0.551, 0.3022, 0.4044], ["O", 0.9224, 0.05, 0.2806], ["O", 0.1393, 0.8017, 0.5936], ["O", 0.245, 0.4694, 0.2301], ["O", 0.3854, 0.2266, 0.9966], ["O", 0.5762, 0.9406, 0.2107], ["La", 0.9363, 0.6574, 0.2961], ["O", 0.418, 0.9152, 0.6909], ["O", 0.5398, 0.7248, 0.004], ["O", 0.9494, 0.3161, 0.1597], ["La", 0.3537, 0.3343, 0.1492], ["La", 0.0293, 0.1379, 0.4369], ["Ca", 0.0544, 0.2384, 0.0277], ["O", 0.5139, 0.4448, 0.8053], ["La", 0.0553, 0.4077, 0.7963], ["O", 0.7052, 0.8649, 0.8669], ["O", 0.3074, 0.6685, 0.4789], ["La", 0.6811, 0.701, 0.4264]]}, "run_times": ["r²SCAN and HSE06 on the channel's crystal in our DFT code (8 atoms): 8 s on 16 vCPUs (Intel Xeon).", "melt, quench and vibrations of the glass with PET-MAD, 6 runs (94 atoms): 1,163 to 2,725 s each on 4 vCPUs (AMD EPYC, Intel Xeon).", "r²SCAN relaxation of the glass in our DFT code, 6 runs (94 atoms): 136 to 873 s each on 16 vCPUs (AMD EPYC, Intel Xeon).", "levels of the glass in our DFT code, once with HSE06 and twice with dielectric-dependent PBE0, 6 runs (94 atoms): 455 to 808 s each on 16 vCPUs (AMD EPYC, Intel Xeon).", "melt and quench of the insulator on the channel with PET-MAD, 10 runs (267 atoms): 797 to 1,412 s each on 16 vCPUs (AMD EPYC, Intel Xeon).", "r²SCAN relaxation of the stack in our DFT code, 10 runs (363 atoms): 233 to 572 s each on 16 vCPUs (AMD EPYC, Intel Xeon)."]}